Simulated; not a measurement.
{"formula": "Co3O4", "space_group": "Fd-3m", "property": "the electronic and static permittivities, Born charges and optical vibrations at Γ", "method": {"name": "the dielectric response, starting from the crystal as relaxed in LDA", "program": "our DFT code", "as_run": ["Our DFT code calculated the response to a field and the vibrations at Γ by perturbation theory in LDA, for the relaxed crystal, in its magnetic order. The k-mesh may be coarse for the vibrations. It wasn't refined further, since a small error in their forces would change the static permittivity by under 4%."], "in_general": "Perturbation theory gives the electronic permittivity and, except in most magnets, the Born charges. Where it can't take the ground state's functional, another stands in. Harmonic vibrations give the ions' part. Against measurements, r²SCAN's electronic permittivity was typically 5% off (HSE06's 2%), at worst 31% high or 66% low, and the top frequency 3%. Across 120 crystals, r²SCAN's static permittivity was typically 4% off below 20, and 21% above. Our DFT code gives the electrons' response and force constants. A repeat uses VASP. Our own scripts take slopes where runs give only forces or Berry phases, impose symmetry and sum rules, find the modes, and apply Gonze and Lee's formulas.", "caveats": ["In our tests r²SCAN's ε∞ was 7% above measurement in GaAs, but 29% in Cu₂O, whose band edge has d states.", "The ground state's runs didn't search the filling of the open d or f shell, so a state of lower energy, perhaps with a gap, may have been missed."]}, "caution": "Some of these results are doubtful; see the notes after them.", "values": {"electronic_permittivity": null, "static_permittivity": null, "refractive_index": null, "birefringence": null, "lowest_optical_vibration_at_Γ_in_cm⁻¹": null, "highest_vibration_at_Γ_without_the_longitudinal_shift_in_cm⁻¹": null, "highest_vibration_at_Γ_with_the_longitudinal_shift_in_cm⁻¹": null}, "structure": {"origin_choice": 2, "cell": {"a": 7.89}, "sites": [["Co", "8a", 0.125, 0.125, 0.125], ["Co", "16d", 0.5, 0.5, 0.5], ["O", "32e", 0.2619, 0.2619, 0.2619]], "relaxed_in": "LDA", "starting_structure": "a measured one from the Crystallography Open Database"}, "notes_on_the_results": {"notes": ["Our DFT code calculated the response to a field and the vibrations at Γ by perturbation theory in LDA, for the relaxed crystal, in its magnetic order. The k-mesh may be coarse for the vibrations. It wasn't refined further, since a small error in their forces would change the static permittivity by under 4%.", "This tool's values are printed only as calculated, and are too unsure to count as results. In LDA the gap is only 0.06 eV, under our limit of 0.1 eV, below which the response to a field may not be converged. The response to a field didn't converge with the k-points. Our DFT code puts the error of ε∞ at 70.", "Electronic permittivity ε∞, with the ions held: 80.07. Well below the gap and above the vibrations, the mean gives a refractive index of 8.948. In LDA, whose gaps are usually too narrow, the least direct gap is only 0.06 eV, so the index and the figures that follow from it may be too large. In our tests r²SCAN's ε∞ was 7% above measurement in GaAs, but 29% in Cu₂O, whose band edge has d states.", "Born charges in e, as means over directions: Co1 +3.85, Co2 +4.00, O −2.96 (principal values −3.18, −3.18 and −2.52).", "Static permittivity, with the ions free and the cell held: 91.9. Of the 11.8 that the ions add to the mean, 7.63 comes from the vibration at 536 cm⁻¹ (kinetic energy 66% O and 34% Co) and 4.09 from that at 220 cm⁻¹ (84% Co and 16% O). The polar vibrations' mean frequency, weighted by what each adds and taken over inverse squares, is 325 cm⁻¹.", "Optical vibrations at Γ, without the longitudinal shift, in cm⁻¹: 187 (×3), 220* (×3), 231 (×3), 347 (×2), 370* (×3), 443 (×3), 453, 475 (×2), 503 (×3), 519 (×3), 536* (×3), 538 (×2), 593 (×3), 620* (×3), 645, 659. Those marked * are infrared-active. The lowest one's kinetic energy is 92% Co, and the highest one's 98% O. With the field that a long polar wave brings, the polar vibrations reach 621 cm⁻¹ at most, so the highest frequency is still the 659 of one that isn't polar."], "on_the_method": {"caveats": ["This tool's values are printed only as calculated, and are too unsure to count as results.", "In LDA, whose gaps are usually too narrow, the least direct gap is only 0.06 eV, so the index and the figures that follow from it may be too large."]}}, "run_times": {"this_calculation": ["Our DFT code, LDA DFPT Γ-point phonons, permittivity and Born charges with their ground state (14 atoms, 7×7×7 k-mesh, 12×12×12 k-mesh for the field's response in a reduced basis, spin-polarised): 3.8 min on 16 vCPUs (AMD EPYC).", "Our DFT code, LDA DFPT permittivity and Born charges with their ground state (14 atoms, 11×11×11 k-mesh, 16×16×16 k-mesh for the field's response in a reduced basis, spin-polarised): 5.5 min on 16 vCPUs (AMD EPYC).", "Together these used 2.5 vCPU-hours."]}}